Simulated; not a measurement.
{"formula": "Ca8SnN2", "space_group": "Immm", "property": "one free layer's structure and bands, and the energy to peel it off the crystal", "method": {"name": "r²SCAN+rVV10", "program": "dft", "known_error": "In our tests its exfoliation energies lay within the wide scatter of measurements for three crystals and 35% under the one measurement for a fourth, and of gapless layers only graphene has been compared, whose work function it put 0.3 eV too low."}, "notes": ["The layer's values leave out spin–orbit coupling.", "The layer was relaxed with about 14 Å of vacuum between its images, keeping its symmetry, and wasn't tested for distortions or unstable vibrations. Its cell is converged to about 0.3% by its stress, with any steps made between relaxations in fixed cells.", "The space group and the ground state are the bulk crystal's, as are the sizes of the errors in the later notes, though their warnings about the method hold for the layer too."], "caution": "Some of these results are doubtful; see the notes after them.", "values": {"exfoliation_energy_meV_per_Å2": 79.8, "exfoliation_energy_meV_per_atom": 376, "layer_band_gap_eV": 0.0, "layer_states_at_fermi_level_per_eV_per_atom": 0.83, "layer_work_function_eV": 3.11, "layer_magnetic_order": "none", "layer_thickness_between_outermost_nuclei_Å": 3.33, "layer_strain_when_freed_percent": {"least": -3.5, "greatest": 0.9}, "layer_spacing_in_the_crystal_Å": 5.93, "shortest_contact_between_layers_Å": 4.01}, "structure": {"free_layer": {"layer_group_in_its_standard_setting": "pmmm", "cell": {"a": 4.721, "b": 10.674, "gamma": 90.0}, "columns": ["element", "x", "y", "height_Å"], "atoms": [["Ca", 0.5, 0.3316, -1.665], ["Ca", 0.5, 0.6684, -1.665], ["Ca", 0.5, 0.0, -1.63], ["Ca", 0.0, 0.1827, 0.0], ["Ca", 0.0, 0.8173, 0.0], ["Ca", 0.5, 0.0, 1.63], ["Ca", 0.5, 0.3316, 1.665], ["Ca", 0.5, 0.6684, 1.665], ["Sn", 0.0, 0.5, 0.0], ["N", 0.5, 0.1745, 0.0], ["N", 0.5, 0.8255, 0.0]], "relaxed_in": "r²SCAN+rVV10"}, "bulk_crystal": {"cell": {"a": 4.892, "b": 10.576, "c": 11.869}, "sites": [["Ca", "4g", 0, 0.317, 0], ["Ca", "4i", 0, 0, 0.3611], ["Ca", "8l", 0, 0.3345, 0.3626], ["Sn", "2a", 0, 0, 0], ["N", "4h", 0, 0.1699, 0.5]], "relaxed_in": "r²SCAN+rVV10", "starting_structure": "a calculated one from the Alexandria database"}}, "ground_state": {"method": "r²SCAN+rVV10", "program": "dft", "energy_above_hull_meV_per_atom": 52, "magnetic_order": "none"}, "notes_on_the_results": {"notes": ["Those differ slightly, which adds to the error of any difference between the runs, and can by itself fail a check.", "The shortest contact between the crystal's layers is Ca–Ca, which may be partly a chemical bond, unlike those in the van der Waals crystals of our tests."]}, "run_times": {"this_property": ["r²SCAN+rVV10 single point, 5 runs (11 atoms, 792 k-points): 37 to 47 s each on 16 vCPUs (AMD EPYC), summing to 3.5 min.", "r²SCAN+rVV10 single point, 2 runs (11 atoms, 72 k-points, cell with vacuum): 23 to 26 s each on 16 vCPUs (AMD EPYC).", "r²SCAN+rVV10 relaxation in a fixed cell, 6 runs (11 atoms, 72 k-points, cell with vacuum): from 46 s (2 steps) to 2.0 min (6 steps) on 16 vCPUs, summing to 9.1 min.", "r²SCAN+rVV10 single point with band energies (11 atoms, 72 k-points, bands at 84 k-points, cell with vacuum): 54 s on 16 vCPUs (AMD EPYC).", "Together these used 3.8 vCPU-hours."]}}